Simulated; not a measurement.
{"formula": "Sc3ZrP3", "space_group": "P2_13", "property": "Bader charges", "method": {"name": "r²SCAN, with Bader's analysis of the density", "program": "our DFT code", "known_error": "In our tests on over 100 crystals, our DFT code's and VASP's mean charges of an element differed by 0.01 e in the median, and by about 0.3 e at most, in perchlorates, where our DFT code's match a calculation with all the electrons."}, "notes": ["A Bader charge is not an oxidation state: in a salt it's usually smaller, and in an alloy it also counts how the atoms share the space.", "Our own script averages the atoms' charges, and gives any maximum of the density on a bond between two like atoms of a non-metal or metalloid to those atoms.", "Electrons between the atoms, as in an electride, count as an atom's unless the density has a maximum there."], "structure": {"cell": {"a": 7.929}, "sites": [["Sc", "4a", 0.0653, 0.0653, 0.0653], ["Sc", "4a", 0.5669, 0.5669, 0.5669], ["Sc", "4a", 0.8147, 0.8147, 0.8147], ["Zr", "4a", 0.3194, 0.3194, 0.3194], ["P", "12b", 0.0007, 0.2494, 0.3765]], "relaxed_in": "r²SCAN", "starting_structure": "a calculated one from the Alexandria database"}, "values": {"mean_charges_e": {"Sc": 1.5, "Zr": 1.42, "P": -1.97}, "mean_basin_volumes_Å3": {"Sc": 11.1, "Zr": 15.1, "P": 25.4}}, "ground_state": {"method": "r²SCAN", "program": "our DFT code", "energy_above_hull_meV_per_atom": 57, "magnetic_order": "none"}, "run_times": {"this_property": ["Our DFT code, r²SCAN single point with Bader charges (28 atoms, 250 k-points): 23 s on 16 vCPUs (AMD EPYC)."]}}